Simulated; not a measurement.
{"formula": "CaY2Rh9", "space_group": "R-3m", "property": "plasma frequency and Fermi velocity", "method": {"name": "r²SCAN", "program": "The DFT code and BoltzTraP2 26.3.1", "known_error": "In our tests on 28 metals, its plasma frequencies missed the measured ones by 13% in the median and were mostly too high, most of all in the magnets Fe and FeSn, at 1.7 and 2.6 times the measured."}, "notes": ["BoltzTraP2 interpolated the bands from 290 irreducible k-points. The sums over the Fermi surface are at 300 K, without spin–orbit coupling. The plasma frequency is Drude's, unscreened. All electrons are taken to have one mean free path λ, which isn't calculated. Correlations that make electrons heavier are left out."], "structure": {"cell": {"a": 5.242, "c": 25.949}, "sites": [["Ca", "3a", 0, 0, 0], ["Y", "6c", 0, 0, 0.1378], ["Rh", "3b", 0, 0, 0.5], ["Rh", "6c", 0, 0, 0.3325], ["Rh", "18h", 0.1671, 0.8329, 0.251]], "relaxed_in": "r²SCAN", "starting_structure": "a calculated one from the Alexandria database"}, "values": {"plasma_frequency_eV": 3.62, "rms_fermi_velocity_1e5_m_per_s": 2.97, "resistivity_times_mean_free_path_1e-16_ohm_m2": 12.3, "lowest_plasma_frequency_eV": 2.93, "highest_plasma_frequency_eV": 3.92, "resistivity_times_mean_free_path_along_best_axis_1e-16_ohm_m2": 11.3, "resistivity_times_mean_free_path_along_worst_axis_1e-16_ohm_m2": 15.0}, "ground_state": {"method": "r²SCAN", "program": "dft", "energy_above_hull_meV_per_atom": 14, "magnetic_order": "none"}, "notes_on_the_results": {"notes": ["The plasma frequency is 3.92 eV in the ab plane and 2.93 along c, with a root mean square of 3.62. On their own k-mesh, these sums have 0.98 states per eV and atom at the Fermi level.", "The resistivity times λ is 11.3 × 10⁻¹⁶ Ω m² in the ab plane and 15.0 along c, with a harmonic mean of 12.3."]}, "run_times": {"this_property": ["r²SCAN single point with band energies (12 atoms, 256 k-points, bands at 48 k-points): 34 s on 4 vCPUs (Intel Xeon).", "r²SCAN single point with band energies, 4 runs (12 atoms, 256 k-points): from 22 s (bands at 132 k-points) to 54 s (bands at 320 k-points) on 16 vCPUs (Intel Xeon), summing to 2.3 min.", "BoltzTraP2, band interpolation and Boltzmann transport, 3 runs (12 atoms, 10 bands): from 3 s (48 irreducible k-points) to 5 s (290 irreducible k-points) on 4 vCPUs (Intel Xeon), summing to 13 s.", "Together these used 40 vCPU-minutes."]}}